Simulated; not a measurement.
{"series": "Ions by the loss of O from WOCl4L (L neutral), in the gas", "what_changes": "the ligand L", "about": "These values are gathered from the members' own records, and the series may have further members that aren't given here. A pair of members is compared in the methods that have both. The methods disagree on it if two put it in opposite orders, each by more than any stated margin, and it's otherwise too close to tell if one is within that margin. Signs are counted likewise. A percentage is null where the mean size is within the margin. Agreement between methods doesn't show that they're right.", "quantities": [{"quantity": "the threshold at 0 K of dissociative attachment, with the electron on what is lost, in eV"}, {"quantity": "the threshold at 0 K of dissociative ionisation, in eV", "methods_and_checks": ["A threshold is the least energy that an electron has to bring for the parts at rest, with no barrier or resonance calculated, and a negative one means that the step gives out energy. Single points in PySCF, in a triple-zeta basis with diffuse functions (quadruple zeta for CCSD(T)), on ωB97X-D3(BJ) structures, with a shared spin–orbit shift and, unless the value is vertical, zero-point energy. A member may never have been made. Each ion has the lowest form that any start reached. Other isomers weren't searched for, and may lie lower. The check that follows covers only the members that are marked as within it. On 16 measured thresholds of dissociative ionisation (of halomethanes, three hydrides and three carbonyls), ωB97M-V is off by a mean of 0.25 eV (2.1%), which passes the limit of 3% that was set beforehand, as do its trends."], "members": [{"member": "e⁻ + WOCl4(C2H4) → WCl4(C2H4)⁺ + O + 2 e⁻ (L = C2H4, ethylene)", "ωB97M-V": 13.66, "PBE0-D3(BJ)": 13.55, "r²SCAN-D4": 13.87, "B2GP-PLYP-D3(BJ)": 13.96}, {"member": "e⁻ + WOCl4(PMe3) → WCl4(PMe3)⁺ + O + 2 e⁻ (L = PMe3, trimethylphosphine)", "ωB97M-V": 12.77, "PBE0-D3(BJ)": 12.64, "r²SCAN-D4": 12.97, "B2GP-PLYP-D3(BJ)": 13.11}, {"member": "e⁻ + WOCl4(AsH3) → WCl4(AsH3)⁺ + O + 2 e⁻ (L = AsH3, arsine)", "ωB97M-V": 13.41, "PBE0-D3(BJ)": 13.3, "r²SCAN-D4": 13.64, "B2GP-PLYP-D3(BJ)": 13.7, "CCSD(T)": 13.66}, {"member": "e⁻ + WOCl4(NHMe2) → WCl4(NHMe2)⁺ + O + 2 e⁻ (L = NHMe2, dimethylamine)", "ωB97M-V": 13.07, "PBE0-D3(BJ)": 12.96, "r²SCAN-D4": 13.29, "B2GP-PLYP-D3(BJ)": 13.38}, {"member": "e⁻ + WOCl4(py) → WCl4(py)⁺ + O + 2 e⁻ (L = py, pyridine)", "ωB97M-V": 12.98, "PBE0-D3(BJ)": 12.86, "r²SCAN-D4": 13.2, "B2GP-PLYP-D3(BJ)": 13.29}, {"member": "e⁻ + WOCl4(NCMe) → WCl4(NCMe)⁺ + O + 2 e⁻ (L = NCMe, acetonitrile)", "ωB97M-V": 13.0, "PBE0-D3(BJ)": 12.88, "r²SCAN-D4": 13.21, "B2GP-PLYP-D3(BJ)": 13.33}, {"member": "e⁻ + WOCl4(OH2) → WCl4(OH2)⁺ + O + 2 e⁻ (L = OH2, aqua)", "ωB97M-V": 13.55, "PBE0-D3(BJ)": 13.48, "r²SCAN-D4": 13.81, "B2GP-PLYP-D3(BJ)": 13.88, "CCSD(T)": 13.84}, {"member": "e⁻ + WOCl4(OMe2) → WCl4(OMe2)⁺ + O + 2 e⁻ (L = OMe2, dimethyl ether)", "ωB97M-V": 13.29, "PBE0-D3(BJ)": 13.2, "r²SCAN-D4": 13.51, "B2GP-PLYP-D3(BJ)": 13.59}, {"member": "e⁻ + WOCl4(thf) → WCl4(thf)⁺ + O + 2 e⁻ (L = thf, tetrahydrofuran)", "ωB97M-V": 13.06, "PBE0-D3(BJ)": 12.97, "r²SCAN-D4": 13.27, "B2GP-PLYP-D3(BJ)": 13.37}, {"member": "e⁻ + WOCl4(SMe2) → WCl4(SMe2)⁺ + O + 2 e⁻ (L = SMe2, dimethyl sulfide)", "ωB97M-V": 13.09, "PBE0-D3(BJ)": 12.95, "r²SCAN-D4": 13.26, "B2GP-PLYP-D3(BJ)": 13.38}], "agreement": {"margin": 0.05, "all methods": {"on_each_member's_sign": {"agree": 10, "disagree": 0}, "on_each_pair's_order": {"agree": 38, "disagree": 0, "too_close_to_tell": 7}}, "PBE0-D3(BJ) against ωB97M-V": {"on_each_member's_sign": {"agree": 10, "disagree": 0}, "on_each_pair's_order": {"agree": 41, "disagree": 0, "too_close_to_tell": 4}, "mean_difference": -0.109, "mean_absolute_difference_as_percent_of_the_mean_size": 0.8, "mean_absolute_difference_in_changes_between_members_as_percent_of_their_mean_size": 7.4}, "r²SCAN-D4 against ωB97M-V": {"on_each_member's_sign": {"agree": 10, "disagree": 0}, "on_each_pair's_order": {"agree": 40, "disagree": 0, "too_close_to_tell": 5}, "mean_difference": 0.215, "mean_absolute_difference_as_percent_of_the_mean_size": 1.6, "mean_absolute_difference_in_changes_between_members_as_percent_of_their_mean_size": 7.5}, "B2GP-PLYP-D3(BJ) against ωB97M-V": {"on_each_member's_sign": {"agree": 10, "disagree": 0}, "on_each_pair's_order": {"agree": 38, "disagree": 0, "too_close_to_tell": 7}, "mean_difference": 0.311, "mean_absolute_difference_as_percent_of_the_mean_size": 2.4, "mean_absolute_difference_in_changes_between_members_as_percent_of_their_mean_size": 6.2}, "CCSD(T) against ωB97M-V": {"on_each_member's_sign": {"agree": 2, "disagree": 0}, "on_each_pair's_order": {"agree": 1, "disagree": 0}, "mean_difference": 0.27, "mean_absolute_difference_as_percent_of_the_mean_size": 2.0, "mean_absolute_difference_in_changes_between_members_as_percent_of_their_mean_size": 28.6}}}, {"quantity": "the threshold at 0 K of dissociative attachment, with the electron on what remains, in eV"}]}